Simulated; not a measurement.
{"formula": "ZrTa2Si", "space_group": "Cmcm", "property": "electric field gradients and quadrupole couplings", "method": {"name": "r²SCAN", "program": "dft", "known_error": "In our tests on 74 crystals, 83 quadrupole couplings of various elements lay typically 10% from the measured ones, and within 25% four times in five, though small ones can be far off."}, "notes": ["The gradients are for atoms at rest. Vzz is the tensor's principal value of largest size. A coupling is the size of eQVzz/h, for the isotope's tabulated quadrupole moment Q (Stone, IAEA, INDC(NDS)-0833, 2021).", "Spin–orbit coupling is left out, which can move the gradients at and beside Ta. In our tests it moved some heavy elements' by next to nothing, and Bi's in Bi₂Se₃ by over half."], "caution": "Some of these results are doubtful; see the notes after them.", "structure": {"cell": {"a": 3.611, "b": 10.013, "c": 8.03}, "sites": [["Zr", "4c", 0, 0.0501, 0.25], ["Ta", "8f", 0, 0.3566, 0.0483], ["Si", "4c", 0, 0.7627, 0.25]], "relaxed_in": "r²SCAN", "starting_structure": "a calculated one from the Alexandria database"}, "values": {"sites": {"Zr": {"Vzz_1e21_V_per_m2": -4.48, "asymmetry": 0.33, "isotope": "91Zr", "quadrupole_coupling_size_MHz": 19.1, "highest_NQR_line_MHz": 5.61}, "Ta": {"Vzz_1e21_V_per_m2": 15.9, "asymmetry": 0.64, "Vzz_axis": "along a", "isotope": "181Ta", "quadrupole_coupling_size_MHz": 1220, "highest_NQR_line_MHz": 250}, "Si": {"Vzz_1e21_V_per_m2": -0.7, "asymmetry": 0.87}}}, "ground_state": {"method": "r²SCAN", "program": "dft", "energy_above_hull_meV_per_atom": 74, "magnetic_order": "none"}, "notes_on_the_results": {"notes": ["By Löwdin's projections, Ta's d orbitals hold 4.08 electrons, and dxy + dx²−y² − (dxz + dyz)/2 − dz² is +0.05, with z along the axis of Vzz. These counts move charge from anions to cations, so they compare only between sites with like neighbours, and to about 0.03 electron. A positive imbalance makes Vzz more positive, but uneven p orbitals, which aren't counted, often outweigh it.", "At Zr and Si, a coarser mesh of k-points may change the gradient by up to a quarter, or by 0.04 × 10²¹ V/m² where it is small.", "Where the asymmetry is near 1, Vzz's sign and axis say little."]}, "run_times": {"this_property": ["r²SCAN single point with electric field gradients, 2 runs (8 atoms): 10 s (1,280 k-points) and 17 s (2,688 k-points) on 16 vCPUs (AMD EPYC).", "r²SCAN single point (8 atoms, 600 k-points): 20 s on 4 vCPUs (AMD EPYC).", "Together these used 8.5 vCPU-minutes."]}}